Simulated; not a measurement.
{"formula": "Zn2Mn(AsO4)2", "space_group": "P-1", "property": "relaxed structure and formation energy", "method": {"name": "r²SCAN+U (U = 1.7 eV on Mn)", "program": "dft", "known_error": "On oxides and halides with a U in our tests, it missed measured formation enthalpies by 0.03 eV per atom and volumes by 1% on average. Its competing phases and elements may have used one too. Put on one zero, their energies agreed within 0.13 meV per atom in nine of ten, but about one magnetic run in fifty ended in another state."}, "notes": ["The hull is built from a list of measured and predicted phases of these elements, in the same method. Most of those were relaxed by a learned potential and then loosely by DFT, which in a few left the potential's cell as it was.", "The energies of the metals with a U, and of O₂, F₂ and Cl₂, each have a shift that is fitted to measured formation enthalpies.", "A label such as O1 counts that element's sites, in the structure's order.", "The formation energy is relative to hcp Zn, Mn's fitted energy, black As (not its usual form) and O₂'s fitted energy.", "Our list of phases has no other structure of this formula, so none was compared.", "Its gap is called direct or indirect in the zone of the magnetic cell, which is twice as large as the crystal's primitive cell and folds its bands.", "In our tests on oxides of divalent Mn or Ni, the gap in r²SCAN with a U was mostly too narrow, by up to 1.8 eV.", "r²SCAN+U can choose the wrong magnetic order, or give one to a crystal that really has none."], "structure": {"cell": {"a": 5.291, "b": 5.272, "c": 6.626, "alpha": 73.4, "beta": 87.52, "gamma": 66.02}, "sites": [["Zn", "2i", 0.2846, 0.233, 0.3101], ["Mn", "1a", 0, 0, 0], ["As", "2i", 0.3515, 0.3843, 0.7772], ["O", "2i", 0.1079, 0.723, 0.6786], ["O", "2i", 0.2451, 0.217, 0.0009], ["O", "2i", 0.3378, 0.607, 0.1781], ["O", "2i", 0.3999, 0.1733, 0.6149]], "relaxed_in": "r²SCAN+U (U = 1.7 eV on Mn)", "before_relaxation": {"source": "a calculated one from the Open Quantum Materials Database", "space_group": "P-1", "cell": {"a": 5.206, "b": 5.317, "c": 6.627, "alpha": 70.37, "beta": 84.87, "gamma": 66.88}, "sites": [["Zn", "2i", 0.2723, 0.2268, 0.3209], ["Mn", "1a", 0, 0, 0], ["As", "2i", 0.3583, 0.3825, 0.7727], ["O", "2i", 0.1275, 0.7275, 0.6541], ["O", "2i", 0.238, 0.2219, 0.0112], ["O", "2i", 0.3208, 0.6131, 0.1863], ["O", "2i", 0.3907, 0.1591, 0.6256]]}}, "values": {"formation_energy_eV_per_atom": -1.677, "energy_above_hull_meV_per_atom": 9, "band_gap_eV": 1.97, "gap_is_direct": true, "least_direct_gap_eV": 1.97, "density_g_per_cm3": 4.77, "volume_Å3_per_atom": 12.41, "magnetic_order": "antiferromagnetic", "kind_of_order_is_decided_in_this_method": true, "net_moment_μB_per_formula_unit": 0.0, "dimensions_of_bonding": 3, "is_polar": false, "nearest_neighbours_Å": {"As–O": 1.68, "Zn–O": 1.99, "Mn–O": 2.05}, "neighbours": {"Zn": "5 O at 1.99 to 2.10 Å [ZnO₅ trigonal bipyramid]", "Mn": "6 O (2 at 2.05, 2 at 2.16 and 2 at 2.83 Å)", "As": "4 O (1 at 1.68 and 3 at 1.70 Å) [AsO₄ tetrahedron, angles 105 to 113°]", "O1": "1 As at 1.68 Å, 1 Zn at 1.99 Å (As–O–Zn 116°) and 1 Mn at 2.83 Å", "O2 and O3": "1 As at 1.70 Å, 1 Mn at 2.05 to 2.16 Å and 1 Zn at 2.04 to 2.10 Å", "O4": "1 As at 1.70 Å and 2 Zn at 2.03 and 2.04 Å"}, "shortest_distances_of_other_pairs_Å": {"Zn–Zn": 3.16, "Zn–Mn": 3.35}, "lowest_mixture_of_other_formulas": [{"formula": "Zn3(AsO4)2", "space_group": "P2_1/c", "share_of_atoms": 0.667, "formation_energy_eV_per_atom": -1.62, "structure_is_from": "the Materials Project"}, {"formula": "Mn3(AsO4)2", "space_group": "P2_1/c", "share_of_atoms": 0.333, "formation_energy_eV_per_atom": -1.819}], "energy_above_that_mixture_meV_per_atom": 9}, "notes_on_the_results": {"notes": ["DFT reaches this structure both by itself and after a learned potential has taken the relaxation's first steps. No distortion of lower symmetry was looked for, except any that an order of spins or orbitals brings, so the crystal may be unstable against one.", "The lowest orders that were compared lie within 1 meV per magnetic atom of each other, so in this method the crystal would order only below about 10 K, if at all, unless other pairs of spins couple more strongly.", "Through its 5 O, Zn shares edges with 1 Zn and 1 Mn, and corners with 1 Mn and 5 As. Through its 6 O, Mn shares edges with 2 Zn, and corners with 2 Zn and 6 As. Through its 4 O, As shares corners with 5 Zn and 3 Mn.", "Occupations of the d shells' natural orbitals, out of 1 for each spin, with U = 1.7 eV on Mn: Mn, majority 1.00 × 3, 0.99, 0.97 and minority 0.11, 0.04, 0.03, 0.02 × 2."]}, "run_times": {"relaxation_and_ground_state": ["The learned potential PET-OMat, first guess at the structure, which DFT may not use (13 atoms): 8 s on 4 vCPUs (Intel Xeon).", "r²SCAN+U single point, 5 runs (13 atoms, spin-polarised): from 11 s (60 k-points, light settings) to 16 s (60 k-points) on 4 vCPUs (AMD EPYC), summing to 67 s.", "r²SCAN+U single point, 12 runs (spin-polarised): from 6 s (26 atoms, 36 k-points, light settings) to 25 s (26 atoms, 140 k-points) on 16 vCPUs (AMD EPYC), summing to 2.2 min.", "r²SCAN+U relaxation, 2 runs (13 atoms, spin-polarised, 7 steps): 13 s (48 k-points) and 18 s (60 k-points) on 16 vCPUs (AMD EPYC).", "r²SCAN+U single point with band energies, 2 runs (26 atoms, 140 k-points, spin-polarised): 33 s (bands at 22 k-points) and 83 s (bands at 144 k-points) on 16 vCPUs (AMD EPYC).", "Together these used 79 vCPU-minutes."]}}